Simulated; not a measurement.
{"formula": "V4SiC2P", "space_group": "P-6m2", "property": "orbital make-up of the electronic states", "method": {"name": "r²SCAN, with Löwdin's projections of the states", "program": "our DFT code", "known_error": "In our tests on 61 crystals, our DFT code and VASP agreed within 0.05 eV on a centre and 1 point on a share nine times in ten, but another choice of orbitals often changes a share by 10 to 60% of itself, and typically moves a centre by 0.1 eV, or by 0.3 for an early metal's d and 0.7 for a metal's p."}, "notes": ["Our DFT code projects the states on free atoms' orbitals, made orthogonal by Löwdin's method, and our own script averages over energy, so counts and shares are approximate.", "A shell's centre is the mean energy of the middle 80% of its filled states, over all its element's atoms, and its marks are the means around their 10% and 90% points. Its count includes its share of the bonds, so a formally empty shell has one too.", "Energies are from the Fermi level, and states are counted down to −17 eV. A shell may have gaps between its marks, so its centre is a mean and needn't be a level. Weight in a distant band can pull a mark far out, and the centre too.", "Densities of states are of both spins, and are converged to about 5%, except beside narrow peaks and in dips. Those at the Fermi level are averaged over about 0.1 eV, so beside a steep edge they take in its tail.", "The rest of the states lies in shells that aren't named, such as most elements' outer s, or in no orbital, as between the atoms. Most metals' empty p shells aren't projected on, so their neighbours' counts and shares take in part of that weight."], "structure": {"cell": {"a": 3.013, "c": 11.328}, "sites": [["V", "2g", 0, 0, 0.3545], ["V", "2h", "1/3", "2/3", 0.1628], ["Si", "1a", 0, 0, 0], ["C", "2i", "2/3", "1/3", 0.2563], ["P", "1d", "1/3", "2/3", 0.5]], "relaxed_in": "r²SCAN", "starting_structure": "a calculated one from the Open Quantum Materials Database"}, "values": {"filled_shells": {"V 3d": {"electrons_per_atom": 4.0, "centre_eV": -3.06, "lower_mark_eV": -7.2, "upper_mark_eV": -0.5}, "Si 3p": {"electrons_per_atom": 2.8, "centre_eV": -3.89, "lower_mark_eV": null, "upper_mark_eV": -1.6}, "C 2p": {"electrons_per_atom": 3.3, "centre_eV": -4.7, "lower_mark_eV": -6.3, "upper_mark_eV": -3.4}, "P 3p": {"electrons_per_atom": 3.6, "centre_eV": -4.64, "lower_mark_eV": -7.5, "upper_mark_eV": -1.9}}, "states_at_the_fermi_level_per_eV_per_atom": 0.56, "mean_states_per_eV_per_atom_in_ranges_from_the_fermi_level": {"−1.5 to 0 eV": 0.4, "−0.3 to 0 eV": 0.47, "0 to 0.3 eV": 0.53, "0 to 1.5 eV": 0.92}, "shares_at_the_fermi_level_percent": {"V 3d": 83, "Si 3p": 6, "C 2p": 4, "P 3p": 3, "the rest": 4}, "states_at_the_fermi_level_per_eV_per_atom_of_its_element": {"V 3d": 0.93, "Si 3p": 0.26, "C 2p": 0.092, "P 3p": 0.13}}, "ground_state": {"method": "r²SCAN", "program": "our DFT code", "energy_above_hull_meV_per_atom": 32, "magnetic_order": "none"}, "notes_on_the_results": {"notes": ["Part of Si 3p lies far down, among the s bands, which pull its lower mark down to −8.1 eV, so that isn't given as a value.", "Within 1.5 eV of the Fermi level the density of states, per eV and atom and averaged over about 0.1 eV, is highest (1.49) at +1.20 eV. Within 1.5 eV of the Fermi level it is lowest (0.29) at −1.15 eV."]}, "run_times": {"this_property": ["Our DFT code, r²SCAN single point with density of states (8 atoms, 784 k-points, 3,750-point k-mesh for the density of states): 39 s on 4 vCPUs (AMD EPYC)."]}}